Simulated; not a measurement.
{"formula": "MgNiPt2O6", "space_group": "Cmmm", "property": "infrared spectrum", "method": {"name": "r²SCAN+U (U = 2.4 eV on Ni), from the harmonic vibrations at Γ and the Born charges", "program": "dft", "known_error": "In our tests of r²SCAN on 200 measured infrared and Raman lines of 41 crystals, half of the frequencies were within 1.6% and nine in ten within 7%, soft ones worst, but no intensity was compared with a measurement."}, "notes": ["By symmetry, the optical modes are 3Ag + 3B1g + B2g + 2B3g, seen in Raman spectra alone; 4B1u + 6B2u + 6B3u, seen in infrared spectra alone; and 2Au, seen in neither.", "Only a few kinds of bond are examined in naming a mode's motion, so it may also stretch others.", "The lines are at their harmonic, transverse frequencies. Stability away from Γ wasn't calculated. Intensities are areas, averaged over directions and for a mole of the formula as it's written. A relative one has the largest as 100, and is null where symmetry forbids the line. Brackets give the direction of the field that is absorbed. Only the main shares of the kinetic energy are given.", "The values leave out spin–orbit coupling.", "The remaining notes are on the crystal's structure and ground state.", "In a compound of low-spin Fe, Co or Ni without moments, the gap in r²SCAN+U can be too wide as well as too narrow."], "caution": "Some of these results are doubtful; see the notes after them.", "structure": {"cell": {"a": 6.905, "b": 9.739, "c": 3.148}, "sites": [["Mg", "2a", 0, 0, 0], ["Ni", "2b", 0.5, 0, 0], ["Pt", "4f", 0.25, 0.25, 0.5], ["O", "4j", 0, 0.1436, 0.5], ["O", "8p", 0.1988, 0.3744, 0]], "relaxed_in": "r²SCAN+U (U = 2.4 eV on Ni)", "starting_structure": "a calculated one, made by putting other elements into a structure from the Materials Project or the Crystallography Open Database and relaxing it with the learned potential PET-OMat"}, "values": {"infrared_active_lines": 16, "strongest_line_cm-1": 624, "its_intensity_km_per_mol": 1216, "total_intensity_km_per_mol": 4151, "highest_polar_longitudinal_frequency_cm-1": 757, "lines": [{"frequency_cm-1": 124, "symmetry": "Au", "relative_intensity": null, "raman_active": false, "kinetic_energy": "Pt 90%"}, {"frequency_cm-1": 133, "symmetry": "B3u (∥ a)", "relative_intensity": 8, "raman_active": false, "kinetic_energy": "Mg 63%, Pt 35%"}, {"frequency_cm-1": 175, "symmetry": "B2u (∥ b)", "relative_intensity": 4, "raman_active": false, "kinetic_energy": "Pt 76%"}, {"frequency_cm-1": 187, "symmetry": "B3u (∥ a)", "relative_intensity": 1, "raman_active": false, "kinetic_energy": "Pt 60%, Mg 31%"}, {"frequency_cm-1": 210, "symmetry": "B1u (∥ c)", "relative_intensity": 12, "raman_active": false, "kinetic_energy": "Ni 84%"}, {"frequency_cm-1": 250, "symmetry": "B1u (∥ c)", "relative_intensity": 0, "raman_active": false, "kinetic_energy": "Mg 70%, O 17%"}, {"frequency_cm-1": 268, "symmetry": "B1g", "relative_intensity": null, "raman_active": true, "kinetic_energy": "O 100%"}, {"frequency_cm-1": 275, "symmetry": "B3u (∥ a)", "relative_intensity": 0, "raman_active": false, "kinetic_energy": "Ni 60%, O 20%, Pt 20%"}, {"frequency_cm-1": 296, "symmetry": "B2u (∥ b)", "relative_intensity": 7, "raman_active": false, "kinetic_energy": "Mg 52%, Ni 20%, Pt 17%"}, {"frequency_cm-1": 339, "symmetry": "B2u (∥ b)", "relative_intensity": 14, "raman_active": false, "kinetic_energy": "Ni 53%, Mg 26%, Pt 17%"}, {"frequency_cm-1": 340, "symmetry": "B3g", "relative_intensity": null, "raman_active": true, "kinetic_energy": "O 100%"}, {"frequency_cm-1": 405, "symmetry": "Ag", "relative_intensity": null, "raman_active": true, "kinetic_energy": "O 100%"}, {"frequency_cm-1": 446, "symmetry": "B2u (∥ b)", "relative_intensity": 0, "raman_active": false, "kinetic_energy": "O 87%"}, {"frequency_cm-1": 459, "symmetry": "B1u (∥ c)", "relative_intensity": 17, "raman_active": false, "kinetic_energy": "O 76%, Mg 22%"}, {"frequency_cm-1": 520, "symmetry": "B3u (∥ a)", "relative_intensity": 9, "raman_active": false, "kinetic_energy": "O 73%, Ni 18%"}, {"frequency_cm-1": 550, "symmetry": "B3g", "relative_intensity": null, "raman_active": true, "kinetic_energy": "O 100%"}, {"frequency_cm-1": 551, "symmetry": "Ag", "relative_intensity": null, "raman_active": true, "kinetic_energy": "O 100%"}, {"frequency_cm-1": 565, "symmetry": "B2g", "relative_intensity": null, "raman_active": true, "kinetic_energy": "O 100%"}, {"frequency_cm-1": 569, "symmetry": "B2u (∥ b)", "relative_intensity": 21, "raman_active": false, "kinetic_energy": "O 87%"}, {"frequency_cm-1": 594, "symmetry": "Au", "relative_intensity": null, "raman_active": false, "kinetic_energy": "O 90%"}, {"frequency_cm-1": 624, "symmetry": "B1u (∥ c)", "relative_intensity": 100, "raman_active": false, "kinetic_energy": "O 88%"}, {"frequency_cm-1": 649, "symmetry": "B3u (∥ a)", "relative_intensity": 81, "raman_active": false, "kinetic_energy": "O 94%"}, {"frequency_cm-1": 654, "symmetry": "B1g", "relative_intensity": null, "raman_active": true, "kinetic_energy": "O 100%"}, {"frequency_cm-1": 689, "symmetry": "B1g", "relative_intensity": null, "raman_active": true, "kinetic_energy": "O 100%", "motion": "stretches Ni–O"}, {"frequency_cm-1": 700, "symmetry": "B2u (∥ b)", "relative_intensity": 54, "raman_active": false, "kinetic_energy": "O 87%", "motion": "stretches Ni–O"}, {"frequency_cm-1": 729, "symmetry": "Ag", "relative_intensity": null, "raman_active": true, "kinetic_energy": "O 100%", "motion": "stretches Ni–O"}, {"frequency_cm-1": 745, "symmetry": "B3u (∥ a)", "relative_intensity": 12, "raman_active": false, "kinetic_energy": "O 87%", "motion": "stretches Ni–O"}]}, "ground_state": {"method": "r²SCAN+U", "program": "dft", "energy_above_hull_meV_per_atom": 16, "magnetic_order": "none"}, "notes_on_the_results": {"notes": ["The second strongest line, at 649 cm⁻¹, is 81% as strong as the strongest, so a small error could make them change places.", "The Born charges, as means over directions and each element's atoms, are 2.19 for Mg, 1.13 for Ni, 2.77 for Pt and −1.48 for O. A line's dipole needn't follow from the mean Born charges, since their principal values run from 1.80 to 2.85 for Mg, from −0.89 to 2.41 for Ni, from 0.65 to 4.58 for Pt and from −2.74 to −0.39 for O."]}, "run_times": {"this_property": ["r²SCAN+U DFPT Γ-point phonons, permittivity and Born charges with their ground state (10 atoms, 144 k-points, further k-points of its own for the field's response): 48 s on 16 vCPUs (AMD EPYC)."]}}